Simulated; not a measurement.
{"formula": "CuAu3Te2", "space_group": "R-3m", "property": "orbital make-up of the electronic states", "method": {"name": "r²SCAN+rVV10, with Löwdin's projections of the states", "program": "our DFT code", "known_error": "In our tests on 61 crystals, our DFT code and VASP agreed within 0.05 eV on a centre and 1 point on a share nine times in ten, but another choice of orbitals often changes a share by 10 to 60% of itself, and typically moves a centre by 0.1 eV, or by 0.3 for an early metal's d and 0.7 for a metal's p."}, "notes": ["Our DFT code projects the states on free atoms' orbitals, made orthogonal by Löwdin's method, and our own script averages over energy, so counts and shares are approximate.", "A shell's centre is the mean energy of the middle 80% of its filled states, over all its element's atoms, and its marks are the means around their 10% and 90% points. Its count includes its share of the bonds, so a formally empty shell has one too.", "Energies are from the valence-band top, and states are counted down to −12 eV, or −17 for Te 5s and Te 5p. A shell may have gaps between its marks, so its centre is a mean and needn't be a level. Weight in a distant band can pull a mark far out, and the centre too.", "The shares of the highest filled and the lowest empty state are means over any states that are degenerate with them. Those within 0.3 eV can differ, since a flatter band nearby can outweigh that state.", "These states are calculated without spin–orbit coupling, which would split Au 5d and Te 5p.", "The remaining notes are on the crystal's structure and ground state.", "r²SCAN+rVV10 puts Cu's and Ag's filled d levels too high, so such a compound's gap is typically 0.6 to 1.1 eV too narrow, and can close.", "With spin–orbit coupling a gap in r²SCAN+rVV10 is usually too narrow, so it needn't be nearer the real one than the gap without."], "caution": "Some of these results are doubtful; see the notes after them.", "structure": {"cell": {"a": 7.945, "c": 8.833}, "sites": [["Cu", "3a", 0, 0, 0], ["Au", "9d", 0.5, 0, 0.5], ["Te", "6c", 0, 0, 0.3023]], "relaxed_in": "r²SCAN+rVV10", "starting_structure": "a calculated one from the Open Quantum Materials Database"}, "values": {"filled_shells": {"Cu 3d": {"electrons_per_atom": 9.8, "centre_eV": -1.76, "lower_mark_eV": -3.4, "upper_mark_eV": -0.9}, "Au 5d": {"electrons_per_atom": 9.7, "centre_eV": -3.48, "lower_mark_eV": -5.0, "upper_mark_eV": -2.1}, "Te 5s": {"electrons_per_atom": 1.8, "centre_eV": -11.38, "lower_mark_eV": -12.3, "upper_mark_eV": -5.5}, "Te 5p": {"electrons_per_atom": 4.4, "centre_eV": -3.07, "lower_mark_eV": -5.8, "upper_mark_eV": -0.6}}, "shares_within_0.3_eV_of_the_valence_band_top_percent": {"Te 5p": 36, "Cu 3d": 30, "Au 5d": 21, "Te 5s": 1, "the rest": 11}, "shares_within_0.3_eV_of_the_conduction_band_bottom_percent": {"Te 5p": 3, "Au 5d": 2, "Cu 3d": 1, "Te 5s": 1, "the rest": 94}, "shares_of_the_highest_filled_state_percent": {"Te 5p": 52, "Au 5d": 22, "Cu 3d": 19, "Te 5s": 2, "the rest": 5}, "shares_of_the_lowest_empty_state_percent": {"the rest": 100}}, "ground_state": {"method": "r²SCAN+rVV10", "program": "our DFT code", "energy_above_hull_meV_per_atom": 88, "magnetic_order": "none"}, "notes_on_the_results": {"notes": ["The rest of the states lies in shells that aren't named, such as most elements' outer s, or in no orbital, as between the atoms. At the conduction-band bottom it is so large that the named shells are a poor description. Most metals' empty p shells aren't projected on, so their neighbours' counts and shares take in part of that weight."]}, "run_times": {"this_property": ["Our DFT code, r²SCAN+rVV10 single point with density of states (6 atoms, 5×5×5 k-mesh, 10×10×10 k-mesh for the density of states): 11 s on 16 vCPUs (AMD EPYC)."]}}